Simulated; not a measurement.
{"material": "LaScO₃/CaHf₀.₇₅Ti₀.₂₅O₃ on CaHf₀.₇₅Ti₀.₂₅O₃(001)", "family": "junctions of perovskite oxides", "design": {"substrate": "CaHf0.75Ti0.25O3", "face": "001", "first": "LaScO3", "second": "CaHf0.75Ti0.25O3"}, "junction": "LaScO₃/CaHf₀.₇₅Ti₀.₂₅O₃ on CaHf₀.₇₅Ti₀.₂₅O₃(001)", "structure": "perovskite", "substrate": "CaHf₀.₇₅Ti₀.₂₅O₃", "face": "(001)", "method": {"program": "dft", "version": "0.2.0 for most permittivities and relaxations of superlattices", "settings": "PAW at 520 eV. Each layer is relaxed in r²SCAN as a strained bulk crystal. Its band edges are those of a dielectric-dependent hybrid, which is PBE0 with its share of exact exchange set once to the inverse of the layer's electronic permittivity in r²SCAN. r²SCAN adds the shifts from a finer k-mesh and from spin–orbit coupling. The potentials at the atoms of an r²SCAN superlattice line up the two layers, whose middles are held while the interfaces relax, and the barriers are the mean of its two interfaces'."}, "check_against_measurements": {"summary": "The barrier for holes was compared with five measured junctions (Schafranek et al., 2011; Treske et al., 2015; Baniecki et al., 2017; Kim et al., 2019; Hoffmann et al., 2026), which are too few for a verdict. Two of the five are photoemission values that their authors think 0.3 and 0.4 eV too small, and two more junctions were left out since laboratories disagree. Its mean error was 0.58 eV in a value, more than the measured values' mean size of 0.34 eV, and 0.43 eV in a change between two junctions, which beats predicting no change (0.73 eV) only through one of the five. Two barriers calculated as 1.1 eV were measured as 0.16 and 0.30 eV, and one calculated as −0.54 eV as 0.15 eV. HSE06, which hadn't been chosen beforehand, did better on the same five, with 0.37 eV in a value and 0.16 eV in a change. The barrier for electrons did worse than predicting no change, with a mean error of 1.2 eV on six junctions, whose values were derived from valence offsets and gaps, or from tunnelling fits that their authors call underestimates (Kim et al., 2017 and 2019; Cho et al., 2021). Alloys and the gaps are unchecked.", "properties": {"barrier for holes": {"bar": "missed, with too few cases, an error in a change of 0.43 eV, against a bar of 0.35 and 0.73 for predicting no change, and an error in a value of 0.58 eV, against a bar of 0.17", "least_change_taken_as_resolved": "0.75 eV"}}, "failed": {"barrier for electrons": "an error in a change of 0.83 eV, against a bar of 0.13 and 0.27 for predicting no change"}}, "warnings": "An alloy is one small ordered cell, the interfaces are undoped, and the atoms don't vibrate. Whether a layer could be grown, or would relax its strain, separate or take another structure, is untested. Each bulk layer keeps a centre of inversion, so a ferroelectric is calculated unpolarised. The superlattice's free planes can polarise. In five junctions with a titanate, barring their moves in the plane changed the r²SCAN line-up by up to 0.05 eV. Relaxed in the DFT code's r²SCAN, eleven alloys' lattice constants lay from 0.1% below to 0.8% above the interpolated ones, so an alloy's strains can be out by that much. Two B cations in equal amounts are in rock-salt order, whose gap may be far from a random alloy's. The layers share an AO plane at one interface and a BO₂ plane at the other, and the barriers are the mean of the two. Those planes leave no charge even where the cations' valences differ, so any electron gas is left out.", "definitions": "The barrier for electrons is the second layer's conduction edge less the first's, and that for holes is the first's valence edge less the second's. Of the four methods, the last is the result, and the only one that the check against measurements speaks of. The substrate only sets the lattice in the plane. Strain is positive under tension, against a lattice that in an alloy is interpolated linearly between calculated ones.", "barriers_from_the_first_layer_into_the_second_eV": {"r²SCAN": {"electrons": -1.349, "holes": 0.224}, "HSE06": {"electrons": -1.482, "holes": 0.234}, "dielectric-dependent hybrid": {"electrons": -1.417, "holes": 0.293}, "that hybrid with spin–orbit coupling": {"electrons": -1.426, "holes": 0.279}}, "calculated_alignment": "staggered (type II)", "layers": [{"material": "LaScO₃", "is_an_ordered_model_of_an_alloy": false, "strains_along_the_cell_vectors_in_the_plane_percent": [-2.65, -2.65], "principal_strains_in_the_plane_percent": [-2.65, -2.65], "strain_along_the_growth_percent": 2.27, "mean_bonds_A": {"Sc–O": 2.082}, "mean_B_O_B_angles_degrees": {"in the plane": 147.9, "across the plane": 151.4}, "electronic_permittivity_r2scan": 4.66, "share_of_exact_exchange": 0.215, "orbitals_of_the_edges_r2scan": {"valence": {"O 2p": 0.958, "Sc 3p": 0.005, "La 5p": 0.011, "La 5d": 0.019, "La 4f": 0.006}, "conduction": {"O 2p": 0.028, "Sc 3d": 0.633, "La 5d": 0.118, "La 4f": 0.22}}, "gap_eV": {"r²SCAN": 4.496, "HSE06": 5.824, "dielectric-dependent hybrid": 6.211, "that hybrid with spin–orbit coupling": 6.211}, "structure_before_relaxing_A": {"symbols": ["O", "O", "O", "O", "O", "O", "O", "O", "O", "O", "O", "O", "Sc", "Sc", "Sc", "Sc", "La", "La", "La", "La"], "cell": [[5.581, 0.0, 0.0], [0.0, 5.581, 0.0], [0.0, 0.0, 8.238765]], "positions": [[1.255725, 1.534775, -0.205987], [4.046225, 1.255725, 0.205987], [1.534775, 4.325275, -0.205987], [4.325275, 4.046225, 0.205987], [0.279026, 0.0, 2.059691], [2.511474, 2.7905, 2.059691], [1.255725, 1.534775, 4.325369], [4.046225, 1.255725, 3.913396], [1.534775, 4.325275, 4.325369], [4.325275, 4.046225, 3.913396], [-0.279026, 0.0, 6.179074], [3.069526, 2.7905, 6.179074], [0.0, 0.0, 0.0], [2.7905, 2.7905, 0.0], [0.0, 0.0, 4.119383], [2.7905, 2.7905, 4.119383], [2.7905, 0.0, 2.059691], [0.0, 2.7905, 2.059691], [2.7905, 0.0, 6.179074], [0.0, 2.7905, 6.179074]]}, "structure_after_relaxing_A": {"symbols": ["O", "O", "O", "O", "O", "O", "O", "O", "O", "O", "O", "O", "Sc", "Sc", "Sc", "Sc", "La", "La", "La", "La"], "cell": [[5.581, 0.0, 0.0], [0.0, 5.581, 0.0], [0.0, 0.0, 8.291155]], "positions": [[1.130361, 1.662736, 7.866038], [3.920861, 1.127764, 0.425117], [1.660139, 4.453236, 7.866038], [4.450639, 3.918264, 0.425117], [0.511546, 0.134381, 2.072789], [2.278954, 2.924881, 2.072789], [1.130361, 1.662736, 4.570694], [3.920861, 1.127764, 3.720461], [1.660139, 4.453236, 4.570694], [4.450639, 3.918264, 3.720461], [5.069454, -0.134381, 6.218366], [3.302046, 2.656119, 6.218366], [0.0, 0.0, -0.0], [2.7905, 2.7905, -0.0], [0.0, 0.0, 4.145578], [2.7905, 2.7905, 4.145578], [2.852914, -0.20953, 2.072789], [-0.062414, 2.58097, 2.072789], [2.728086, 0.20953, 6.218366], [0.062414, 3.00003, 6.218366]]}}, {"material": "CaHf₀.₇₅Ti₀.₂₅O₃", "is_an_ordered_model_of_an_alloy": true, "strains_along_the_cell_vectors_in_the_plane_percent": [0.0, 0.0], "principal_strains_in_the_plane_percent": [0.0, 0.0], "strain_along_the_growth_percent": 0.06, "mean_bonds_A": {"Hf–O": 2.074, "Ti–O": 1.984}, "mean_B_O_B_angles_degrees": {"in the plane": 148.7, "across the plane": 147.9}, "electronic_permittivity_r2scan": 4.42, "share_of_exact_exchange": 0.226, "orbitals_of_the_edges_r2scan": {"valence": {"O 2p": 0.983, "Hf 5p": 0.007, "Hf 4f": 0.008}, "conduction": {"O 2p": 0.036, "Hf 5d": 0.185, "Ti 3d": 0.774}}, "gap_eV": {"r²SCAN": 3.37, "HSE06": 4.576, "dielectric-dependent hybrid": 5.087, "that hybrid with spin–orbit coupling": 5.063}, "structure_before_relaxing_A": {"symbols": ["O", "O", "O", "O", "O", "O", "O", "O", "O", "O", "O", "O", "Hf", "Hf", "Hf", "Ti", "Ca", "Ca", "Ca", "Ca"], "cell": [[5.581, 0.0, 0.0], [0.0, 5.581, 0.0], [0.0, 0.0, 7.893]], "positions": [[1.255725, 1.534775, -0.197318], [4.046225, 1.255725, 0.197318], [1.534775, 4.325275, -0.197318], [4.325275, 4.046225, 0.197318], [0.27906, 0.0, 1.97325], [2.51144, 2.7905, 1.97325], [1.255725, 1.534775, 4.143818], [4.046225, 1.255725, 3.749182], [1.534775, 4.325275, 4.143818], [4.325275, 4.046225, 3.749182], [-0.27906, 0.0, 5.91975], [3.06956, 2.7905, 5.91975], [0.0, 0.0, 0.0], [2.7905, 2.7905, 0.0], [0.0, 0.0, 3.9465], [2.7905, 2.7905, 3.9465], [2.7905, 0.0, 1.97325], [0.0, 2.7905, 1.97325], [2.7905, 0.0, 5.91975], [0.0, 2.7905, 5.91975]]}, "structure_after_relaxing_A": {"symbols": ["O", "O", "O", "O", "O", "O", "O", "O", "O", "O", "O", "O", "Hf", "Hf", "Hf", "Ti", "Ca", "Ca", "Ca", "Ca"], "cell": [[5.581, 0.0, 0.0], [0.0, 5.581, 0.0], [0.013885, 0.050925, 7.897583]], "positions": [[1.103027, 1.7512, 7.467252], [3.878329, 1.092755, 0.417528], [1.716556, 4.539171, 7.480054], [4.491858, 3.880726, 0.430331], [0.56008, 0.206214, 1.981086], [2.273006, 2.971693, 2.039629], [1.214842, 1.684885, 4.33358], [3.920847, 1.224883, 3.571601], [1.674038, 4.407043, 4.325982], [4.380043, 3.947041, 3.564003], [5.034805, -0.155288, 5.916497], [3.321879, 2.660233, 5.857954], [0.0, 0.0, 0.0], [2.7905, 2.7905, 0.0], [0.006942, 0.025463, 3.948791], [2.797442, 2.815963, 3.948791], [2.844438, -0.247578, 2.036671], [-0.05052, 2.572146, 2.030655], [2.750447, 0.298504, 5.860912], [0.064405, 3.05978, 5.866928]]}}], "superlattice": {"thicknesses_A": {"CaHf₀.₇₅Ti₀.₂₅O₃": 21.7, "LaScO₃": 26.9}, "atoms_held": [1, 3, 6, 8, 11, 14, 17, 20, 23, 26, 29, 31, 34, 36, 39, 42, 45, 48, 51, 53, 56, 59, 63, 66, 70, 73, 76, 79, 82, 85, 89, 92, 95, 98, 102, 105, 108, 111, 115, 118], "structure_before_relaxing_A": {"symbols": ["O", "O", "O", "O", "O", "O", "O", "O", "O", "O", "O", "O", "O", "O", "O", "O", "O", "O", "O", "O", "O", "O", "O", "O", "O", "O", "O", "O", "O", "O", "O", "O", "O", "Hf", "Hf", "Hf", "Hf", "Hf", "Hf", "Hf", "Hf", "Ti", "Ti", "Ti", "Ca", "Ca", "Ca", "Ca", "Ca", "Ca", "Ca", "Ca", "Ca", "Ca", "Ca", "O", "O", "O", "O", "O", "O", "O", "O", "O", "O", "O", "O", "O", "O", "O", "O", "O", "O", "O", "O", "O", "O", "O", "O", "O", "O", "O", "O", "O", "O", "O", "O", "O", "O", "O", "O", "O", "O", "O", "Sc", "Sc", "Sc", "Sc", "Sc", "Sc", "Sc", "Sc", "Sc", "Sc", "Sc", "Sc", "Sc", "La", "La", "La", "La", "La", "La", "La", "La", "La", "La", "La", "La", "La"], "cell": [[5.581, 0.0, 0.0], [0.0, 5.581, 0.0], [0.038184, 0.140044, 48.664607]], "positions": [[1.127326, 1.840318, 48.234276], [1.103027, 1.7512, 7.467252], [1.116912, 1.802125, 15.364835], [3.892214, 1.14368, 8.315111], [3.906099, 1.194605, 16.212694], [1.740855, 4.628289, 48.247078], [1.716556, 4.539171, 7.480054], [1.730441, 4.590096, 15.377637], [4.505743, 3.931651, 8.327914], [4.519628, 3.982576, 16.225497], [0.56008, 0.206214, 1.981086], [0.573965, 0.257139, 9.878669], [0.58785, 0.308064, 17.776252], [2.273006, 2.971693, 2.039629], [2.286891, 3.022618, 9.937212], [2.300776, 3.073543, 17.834795], [1.214842, 1.684885, 4.33358], [1.228727, 1.73581, 12.231163], [1.242612, 1.786735, 20.128746], [3.920847, 1.224883, 3.571601], [3.934732, 1.275808, 11.469184], [3.948617, 1.326733, 19.366767], [1.674038, 4.407043, 4.325982], [1.687923, 4.457968, 12.223565], [1.701808, 4.508893, 20.121148], [4.380043, 3.947041, 3.564003], [4.393928, 3.997966, 11.461586], [4.407813, 4.048891, 19.359169], [5.034805, 5.425712, 5.916497], [5.04869, 5.476637, 13.81408], [3.321879, 2.660233, 5.857954], [3.335764, 2.711158, 13.755537], [3.349649, 2.762083, 21.65312], [0.0, -0.0, 0.0], [0.013885, 0.050925, 7.897583], [0.02777, 0.10185, 15.795166], [2.804385, 2.841425, 7.897583], [2.81827, 2.89235, 15.795166], [0.006942, 0.025463, 3.948791], [0.020827, 0.076388, 11.846374], [0.034712, 0.127313, 19.743957], [2.797442, 2.815963, 3.948791], [2.811327, 2.866888, 11.846374], [2.825212, 2.917813, 19.743957], [2.844438, 5.333422, 2.036671], [2.858323, 5.384347, 9.934254], [2.872208, 5.435272, 17.831837], [5.53048, 2.572146, 2.030655], [5.544365, 2.623071, 9.928238], [5.55825, 2.673996, 17.825821], [2.750447, 0.298504, 5.860912], [2.764332, 0.349429, 13.758495], [0.064405, 3.05978, 5.866928], [0.07829, 3.110705, 13.764511], [0.092175, 3.16163, 21.662094], [1.168545, 1.80278, 23.366025], [1.168545, 1.80278, 31.65718], [1.168545, 1.80278, 39.948335], [3.959045, 1.267808, 24.216259], [3.959045, 1.267808, 32.507414], [3.959045, 1.267808, 40.798569], [3.920861, 1.127764, 0.425117], [1.698323, 4.59328, 23.366025], [1.698323, 4.59328, 31.65718], [1.698323, 4.59328, 39.948335], [4.488823, 4.058308, 24.216259], [4.488823, 4.058308, 32.507414], [4.488823, 4.058308, 40.798569], [4.450639, 3.918264, 0.425117], [0.54973, 0.274425, 25.863931], [0.54973, 0.274425, 34.155086], [0.54973, 0.274425, 42.446241], [2.317138, 3.064925, 25.863931], [2.317138, 3.064925, 34.155086], [2.317138, 3.064925, 42.446241], [1.168545, 1.80278, 28.361836], [1.168545, 1.80278, 36.652991], [1.168545, 1.80278, 44.944146], [3.959045, 1.267808, 27.511603], [3.959045, 1.267808, 35.802758], [3.959045, 1.267808, 44.093913], [1.698323, 4.59328, 28.361836], [1.698323, 4.59328, 36.652991], [1.698323, 4.59328, 44.944146], [4.488823, 4.058308, 27.511603], [4.488823, 4.058308, 35.802758], [4.488823, 4.058308, 44.093913], [5.107638, 5.586663, 21.718353], [5.107638, 5.586663, 30.009508], [5.107638, 5.586663, 38.300663], [5.107638, 5.586663, 46.591818], [3.34023, 2.796163, 30.009508], [3.34023, 2.796163, 38.300663], [3.34023, 2.796163, 46.591818], [0.038184, 0.140044, 23.791142], [0.038184, 0.140044, 32.082297], [0.038184, 0.140044, 40.373452], [2.828684, 2.930544, 23.791142], [2.828684, 2.930544, 32.082297], [2.828684, 2.930544, 40.373452], [2.7905, 2.7905, -0.0], [0.038184, 0.140044, 27.93672], [0.038184, 0.140044, 36.227875], [0.038184, 0.140044, 44.51903], [2.828684, 2.930544, 27.93672], [2.828684, 2.930544, 36.227875], [2.828684, 2.930544, 44.51903], [2.891098, 5.511514, 25.863931], [2.891098, 5.511514, 34.155086], [2.891098, 5.511514, 42.446241], [5.55677, 2.721014, 25.863931], [5.55677, 2.721014, 34.155086], [5.55677, 2.721014, 42.446241], [2.76627, 0.349574, 21.718353], [2.76627, 0.349574, 30.009508], [2.76627, 0.349574, 38.300663], [2.76627, 0.349574, 46.591818], [0.100598, 3.140074, 30.009508], [0.100598, 3.140074, 38.300663], [0.100598, 3.140074, 46.591818]]}, "structure_after_relaxing_A": {"symbols": ["O", "O", "O", "O", "O", "O", "O", "O", "O", "O", "O", "O", "O", "O", "O", "O", "O", "O", "O", "O", "O", "O", "O", "O", "O", "O", "O", "O", "O", "O", "O", "O", "O", "Hf", "Hf", "Hf", "Hf", "Hf", "Hf", "Hf", "Hf", "Ti", "Ti", "Ti", "Ca", "Ca", "Ca", "Ca", "Ca", "Ca", "Ca", "Ca", "Ca", "Ca", "Ca", "O", "O", "O", "O", "O", "O", "O", "O", "O", "O", "O", "O", "O", "O", "O", "O", "O", "O", "O", "O", "O", "O", "O", "O", "O", "O", "O", "O", "O", "O", "O", "O", "O", "O", "O", "O", "O", "O", "O", "Sc", "Sc", "Sc", "Sc", "Sc", "Sc", "Sc", "Sc", "Sc", "Sc", "Sc", "Sc", "Sc", "La", "La", "La", "La", "La", "La", "La", "La", "La", "La", "La", "La", "La"], "cell": [[5.581, 0.0, 0.0], [0.0, 5.581, 0.0], [0.038184, 0.140044, 48.664607]], "positions": [[1.182167, 1.746299, 48.170192], [1.103027, 1.7512, 7.467252], [1.116, 1.804022, 15.364412], [3.892214, 1.14368, 8.315111], [3.907617, 1.196626, 16.217876], [1.669085, 4.541109, 48.186324], [1.716556, 4.539171, 7.480054], [1.735155, 4.596841, 15.390872], [4.505743, 3.931651, 8.327914], [4.520429, 3.984191, 16.228652], [0.563619, 0.214448, 1.974022], [0.573965, 0.257139, 9.878669], [0.583242, 0.320613, 17.783555], [2.271301, 2.983111, 2.077618], [2.286891, 3.022618, 9.937212], [2.293099, 3.064701, 17.834129], [1.210431, 1.693091, 4.336518], [1.228727, 1.73581, 12.231163], [1.237849, 1.780823, 20.172244], [3.926936, 1.231006, 3.561938], [3.934732, 1.275808, 11.469184], [3.929526, 1.313797, 19.395441], [1.676503, 4.42391, 4.331379], [1.687923, 4.457968, 12.223565], [1.689394, 4.508306, 20.109711], [4.387896, 3.958862, 3.559013], [4.393928, 3.997966, 11.461586], [4.380397, 4.06747, 19.339771], [5.032262, 5.430291, 5.917375], [5.04869, 5.476637, 13.81408], [3.324711, 2.660109, 5.865839], [3.335764, 2.711158, 13.755537], [3.342504, 2.825956, 21.639277], [-0.019628, -0.020447, 0.031794], [0.013885, 0.050925, 7.897583], [0.026759, 0.104409, 15.795995], [2.804385, 2.841425, 7.897583], [2.817435, 2.891334, 15.798456], [0.004419, 0.030994, 3.959694], [0.020827, 0.076388, 11.846374], [0.02369, 0.120216, 19.749978], [2.785192, 2.820144, 3.932344], [2.811327, 2.866888, 11.846374], [2.837088, 2.919152, 19.759292], [2.844211, 5.328004, 2.050194], [2.858323, 5.384347, 9.934254], [2.864364, 5.428976, 17.818311], [5.536063, 2.590943, 2.048437], [5.544365, 2.623071, 9.928238], [5.561857, 2.679833, 17.828819], [2.748477, 0.30787, 5.867791], [2.764332, 0.349429, 13.758495], [0.058154, 3.062024, 5.872888], [0.07829, 3.110705, 13.764511], [0.109359, 3.143014, 21.825618], [1.174961, 1.791456, 23.336115], [1.168545, 1.80278, 31.65718], [1.167366, 1.802613, 39.951514], [3.934455, 1.243074, 24.149676], [3.959045, 1.267808, 32.507414], [3.959635, 1.265059, 40.798187], [3.851846, 1.018697, 0.349596], [1.720117, 4.604621, 23.419091], [1.698323, 4.59328, 31.65718], [1.69971, 4.592589, 39.949186], [4.480311, 4.053767, 24.223883], [4.488823, 4.058308, 32.507414], [4.490151, 4.055932, 40.798163], [4.530635, 3.829119, 0.364307], [0.5403, 0.279006, 25.858789], [0.54973, 0.274425, 34.155086], [0.548487, 0.266674, 42.441921], [2.32196, 3.04604, 25.850668], [2.317138, 3.064925, 34.155086], [2.320714, 3.061518, 42.442997], [1.171343, 1.797006, 28.364648], [1.168545, 1.80278, 36.652991], [1.176885, 1.783804, 44.925427], [3.957141, 1.262233, 27.503544], [3.959045, 1.267808, 35.802758], [3.964949, 1.260709, 44.093484], [1.698416, 4.588891, 28.350171], [1.698323, 4.59328, 36.652991], [1.692068, 4.579868, 44.931001], [4.490343, 4.053126, 27.50183], [4.488823, 4.058308, 35.802758], [4.491276, 4.0514, 44.097177], [5.132644, 5.516197, 21.736452], [5.107098, 5.583595, 30.006668], [5.107638, 5.586663, 38.300663], [5.1221, 5.592764, 46.603308], [3.340558, 2.794159, 30.00619], [3.34023, 2.796163, 38.300663], [3.339823, 2.785446, 46.588417], [0.049511, 0.131807, 23.794592], [0.038184, 0.140044, 32.082297], [0.037623, 0.137903, 40.368675], [2.816022, 2.929587, 23.773773], [2.828684, 2.930544, 32.082297], [2.829988, 2.928606, 40.372086], [2.801544, 2.766803, 0.056323], [0.036069, 0.138909, 27.93059], [0.038184, 0.140044, 36.227875], [0.044292, 0.129966, 44.500046], [2.830226, 2.924524, 27.928267], [2.828684, 2.930544, 36.227875], [2.831629, 2.924634, 44.521895], [2.891169, 5.502108, 25.84918], [2.891098, 5.511514, 34.155086], [2.891987, 5.506785, 42.443536], [5.557763, 2.723567, 25.84381], [5.55677, 2.721014, 34.155086], [5.561377, 2.71725, 42.441207], [2.771387, 0.355621, 21.819155], [2.763917, 0.347338, 30.001957], [2.76627, 0.349574, 38.300663], [2.761405, 0.351794, 46.581268], [0.101139, 3.138314, 30.003846], [0.100598, 3.140074, 38.300663], [0.094392, 3.117586, 46.568617]]}}, "run_times": ["r²SCAN relaxation of a strained layer in the DFT code, 4 runs (20 atoms): 50 to 91 s each on 16 vCPUs (Intel Xeon).", "r²SCAN bands and permittivity of a strained layer in the DFT code, 2 runs (20 atoms): 88 to 112 s each on 16 vCPUs (AMD EPYC, Intel Xeon).", "r²SCAN, HSE06, dielectric-dependent hybrid and spin–orbit levels of a strained layer in the DFT code, 2 runs (20 atoms): 172 to 267 s each on 16 vCPUs (AMD EPYC, Intel Xeon).", "r²SCAN relaxation of the superlattice (120 atoms): 307 s on 16 vCPUs (Intel Xeon)."]}